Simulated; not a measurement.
{"formula": "La2NiRh2", "space_group": "Cmce", "property": "plasma frequency and Fermi velocity", "method": {"name": "r²SCAN", "program": "The DFT code and BoltzTraP2 26.3.1", "known_error": "In our tests on 28 metals, its plasma frequencies missed the measured ones by 13% in the median and were mostly too high, most of all in the magnets Fe and FeSn, at 1.7 and 2.6 times the measured."}, "notes": ["BoltzTraP2 interpolated the bands from 1199 irreducible k-points. The sums over the Fermi surface are at 300 K, without spin–orbit coupling. The plasma frequency is Drude's, unscreened. All electrons are taken to have one mean free path λ, which isn't calculated. Correlations that make electrons heavier are left out."], "values": {"plasma_frequency_eV": 2.43, "rms_fermi_velocity_1e5_m_per_s": 3.25, "resistivity_times_mean_free_path_1e-16_ohm_m2": 28.8, "lowest_plasma_frequency_eV": 2.31, "highest_plasma_frequency_eV": 2.57, "resistivity_times_mean_free_path_along_best_axis_1e-16_ohm_m2": 25.8, "resistivity_times_mean_free_path_along_worst_axis_1e-16_ohm_m2": 33.2}, "structure": {"cell": {"a": 5.764, "b": 9.436, "c": 7.588}, "sites": [["La", "8f", 0, 0.159, 0.4], ["Ni", "4a", 0, 0, 0], ["Rh", "8e", 0.25, 0.4023, 0.25]], "relaxed_in": "r²SCAN", "starting_structure": "a calculated one, made by putting other elements into a structure from the Materials Project or the Crystallography Open Database and relaxing it with the learned potential PET-OMat"}, "ground_state": {"method": "r²SCAN", "program": "dft", "energy_above_hull_meV_per_atom": 53, "magnetic_order": "none"}, "notes_on_the_results": {"notes": ["The plasma frequency is 2.57 eV along c, 2.39 along b and 2.31 along a, with a root mean square of 2.43. On their own k-mesh, these sums have 0.44 states per eV and atom at the Fermi level.", "The resistivity times λ is 25.8 × 10⁻¹⁶ Ω m² along c, 28.4 along b and 33.2 along a, with a harmonic mean of 28.8."]}, "run_times": {"this_property": ["r²SCAN single point with band energies, 8 runs (10 atoms, 240 k-points): from 13 s (bands at 78 k-points) to 38 s (bands at 444 k-points) on 16 vCPUs (AMD EPYC), summing to 3.6 min.", "BoltzTraP2, band interpolation and Boltzmann transport, 4 runs (10 atoms, 6 bands): from 4 s (78 irreducible k-points) to 11 s (1,199 irreducible k-points) on 4 vCPUs (AMD EPYC), summing to 24 s.", "Together these used 59 vCPU-minutes."]}}